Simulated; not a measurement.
{"formula": "LiMgPO4", "space_group": "Pnma", "property": "lattice thermal conductivity", "of": {"temperature_K": 300}, "method": {"name": "the phonons' Boltzmann equation with three-phonon, four-phonon and isotope scattering, and wave-like tunnelling between branches, on forces from r²SCAN", "program": "The DFT code, phono3py 4.13 and FourPhonon 1.3, with our own scripts for the force constants", "known_error": "In our test of r²SCAN near 300 K on 44 crystals that are bonded in three dimensions, it lay typically 13% above single crystals' measured values and 50% above polycrystals', and one in ten was off by a factor of 2."}, "notes": ["The conductivity is a mean over directions, for the perfect lattice as it is at 0 K, whether or not that survives to this temperature.", "The force constants were fitted to the forces in 50 randomly displaced supercells, with Born charges found by perturbation theory with r²SCAN.", "The strongest bonds set the cubic forces' share, which says little of a loosely held atom.", "The carriers' medians are weighted by the heat that each mode carries, and that of the free path needn't be the product of the other two. These medians follow whichever modes still carry the heat, so more scattering can raise them.", "Branches are counted from the lowest at each wavevector.", "The phonons' mesh has 189 wavevectors, and a listed mode's share of the heat is that of all its equivalent wavevectors together. The modes nearest Γ also stand for the longer waves that the mesh misses, so their shares, and those of the lowest frequencies, depend on the mesh.", "Tunnelling between branches is in the conductivity, and is left out of the shares of the heat and of the medians.", "An element's sites are numbered in the order in which the structure lists them.", "Wavevectors q are in the reciprocal axes of the conventional cell.", "The remaining notes are on the crystal's structure and ground state.", "The gap in r²SCAN is typically 20 to 30% too narrow, by our tests."], "structure": {"cell": {"a": 10.118, "b": 5.891, "c": 4.679}, "sites": [["Li", "4a", 0, 0, 0], ["Mg", "4c", 0.2226, 0.25, 0.4821], ["P", "4c", 0.4057, 0.25, 0.9165], ["O", "4c", 0.0478, 0.25, 0.7012], ["O", "4c", 0.3996, 0.25, 0.242], ["O", "8d", 0.1658, 0.5432, 0.2791]], "relaxed_in": "r²SCAN", "starting_structure": "a measured one from the Crystallography Open Database"}, "values": {"conductivity_W_per_m_K": 5.4, "conductivity_by_axis_W_per_m_K": {"a": 4.3, "b": 6.3, "c": 5.7}, "isotopically_pure_conductivity_W_per_m_K": 5.5, "conductivity_in_100_nm_grains_W_per_m_K": 4.3, "conductivity_by_axis_within_one_100_nm_grain_W_per_m_K": {"a": 3.5, "b": 4.9, "c": 4.4}, "frequency_below_which_heat_is_carried_in_100_nm_grains_cm-1": {"50%": 115, "90%": 251}, "percent_of_heat_by_the_lowest_three_branches_in_100_nm_grains": 64, "lattice_thermal_diffusivity_mm2_per_s": 2.0, "isochoric_heat_capacity_MJ_per_m3_K": 2.75, "heat_carriers": {"median_free_path_nm": 20, "median_speed_km_per_s": 4.3, "median_lifetime_ps": 4.2, "percent_of_heat_capacity_that_carries_half_the_heat": 1.1}, "frequency_below_which_heat_is_carried_cm-1": {"50%": 99, "90%": 194}, "percent_of_heat_by_frequency_cm-1": {"0 to 50": 5, "50 to 100": 45, "100 to 150": 31, "150 to 200": 10, "200 to 250": 2, "250 to 300": 1, "300 to 350": 2, "over 350": 5}, "percent_of_heat_by_branch": {"1": 19, "2": 33, "3": 19, "4": 7, "5": 7, "6": 2, "7 to 84": 14}, "modes_that_carry_the_most_heat": [{"branch": 2, "at": "q = (0, 1/7, 1/9)", "equivalent_wavevectors": 4, "frequency_cm-1": 58, "speed_km_per_s": 5.0, "lifetime_ps": 25, "percent_of_heat": 5.6}, {"branch": 3, "at": "q = (0, 1/7, 0)", "equivalent_wavevectors": 2, "frequency_cm-1": 63, "speed_km_per_s": 7.5, "lifetime_ps": 14, "percent_of_heat": 4.0}, {"branch": 2, "at": "q = (1/3, 0, 1/9)", "equivalent_wavevectors": 4, "frequency_cm-1": 65, "speed_km_per_s": 4.6, "lifetime_ps": 15, "percent_of_heat": 3.7}, {"branch": 3, "at": "q = (0, 0, 1/9)", "equivalent_wavevectors": 2, "frequency_cm-1": 67, "speed_km_per_s": 8.2, "lifetime_ps": 11, "percent_of_heat": 3.5}, {"branch": 2, "at": "q = (1/3, 1/7, 1/9)", "equivalent_wavevectors": 8, "frequency_cm-1": 77, "speed_km_per_s": 4.7, "lifetime_ps": 8.0, "percent_of_heat": 3.4}, {"branch": 1, "at": "q = (1/3, 1/7, 0)", "equivalent_wavevectors": 4, "frequency_cm-1": 60, "speed_km_per_s": 4.3, "lifetime_ps": 11, "percent_of_heat": 2.3}, {"branch": 2, "at": "q = (0, 1/7, 0)", "equivalent_wavevectors": 2, "frequency_cm-1": 39, "speed_km_per_s": 4.8, "lifetime_ps": 18, "percent_of_heat": 2.0}, {"branch": 1, "at": "q = (1/3, 1/7, 1/9)", "equivalent_wavevectors": 8, "frequency_cm-1": 69, "speed_km_per_s": 4.2, "lifetime_ps": 5.7, "percent_of_heat": 2.0}], "heat_capacity_weighted_anharmonic_linewidth_percent_of_frequency": 3.6, "cubic_forces_at_classical_thermal_displacements_percent_of_harmonic": 13, "four_phonon_percent_of_heat_carrying_phonons_scattering": 11, "tunnelling_percent_of_conductivity": 10}, "measured": ["Measured: thermal conductivity 7.1 W/(m K) (ceramic, sintered at 950 °C).", "Measured: thermal conductivity 7.1 W/(m K) (ceramic, sintered tape).", "Measured: thermal conductivity 7.1 W/(m K) (ceramic, tape sintered at 950 C)."], "ground_state": {"method": "r²SCAN", "program": "dft", "energy_above_hull_meV_per_atom": 0, "magnetic_order": "none"}, "notes_on_the_results": {"notes": ["The conductivity would be 13% higher without four-phonon scattering, and unchanged in the relaxation-time approximation.", "Our own correction for the longest sound waves, which phono3py's mesh samples poorly, gives 14% of the conductivity.", "The grains' walls are taken to scatter every phonon. The conductivity in grains includes 0.55 W/(m K) of tunnelling, which was calculated again with the walls' scattering added to the modes' widths. The values by axis within one grain include tunnelling.", "Tunnelling isn't calculated again for the mean values without four-phonon scattering and with one isotope of each element, but is held at 0.55 W/(m K).", "By the fitted force constants, the lowest optical mode at Γ is 122 cm⁻¹, moving the atoms mostly along b, with 50% of its kinetic energy on O (26% on O3 and 13% on O1), 28% on P and 13% on Li; and the lowest mode of the waves that double the cell, at q = (1/2, 0, 0), is 74 cm⁻¹, moving the atoms mostly along b, with 50% of its kinetic energy on O (26% on O3 and 12% on O1), 25% on P and 18% on Mg. A mode can be low because its atoms are heavy, so these shares needn't show which atom is held most loosely.", "A separate calculation of its harmonic spectrum, by frozen waves, found no imaginary mode at its own wavevectors."]}, "run_times": {"this_property": ["Drawing of randomly displaced supercells: 3 s on 4 vCPUs (AMD EPYC).", "r²SCAN single point, 54 runs: from 7 s (112 atoms, 2 k-points) to 19 s (140 atoms, 3 k-points) on 16 vCPUs, summing to 11 min.", "r²SCAN DFPT permittivity and Born charges with their ground state (28 atoms, 36 k-points, further k-points of its own for the field's response): 14 s on 16 vCPUs (AMD EPYC).", "phono3py and FourPhonon, phonon Boltzmann transport with three-phonon scattering and randomly sampled four-phonon processes, after a fit of force constants to given forces (28 atoms, 189 three-phonon q-points): 8.6 min on 16 vCPUs (AMD EPYC).", "Together these used 5.4 vCPU-hours."]}}